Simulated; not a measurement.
{"formula": "Ti8GaSb2", "space_group": "C2/m", "property": "electric field gradients and quadrupole couplings", "method": {"name": "r²SCAN", "program": "dft", "known_error": "In our tests on 74 crystals, none a known magnet or with a U, 83 quadrupole couplings lay typically 10% from the measured ones, but small ones can be far off, and in four salts with nearly degenerate d orbitals Fe's Mössbauer splittings were mostly 1.6 to 3 times too large."}, "notes": ["The gradients are for atoms at rest. Vzz is the tensor's principal value of largest size. A coupling is the size of eQVzz/h, for the isotope's tabulated quadrupole moment Q (Stone, IAEA, INDC(NDS)-0833, 2021). A site's number counts its element's sites in the structure's order.", "Spin–orbit coupling is left out, which can move the gradients at and beside Sb. In our tests it moved some heavy elements' by next to nothing, and Bi's in Bi₂Se₃ by over half.", "The gradients are those of the magnetic state, whose order, uneven filling of the orbitals or slight distortion can give a site a gradient or an asymmetry that the structure's symmetry forbids. Where it makes a site's atoms differ, the largest is given. An NQR line leaves out the hyperfine field of that order, which would split it.", "The remaining notes are on the crystal's structure and ground state.", "r²SCAN can give a metal moments that are too large, or that the real one lacks, and can choose the wrong order."], "caution": "Some of these results are doubtful; see the notes after them.", "values": {"sites": {"Ti1": {"Vzz_1e21_V_per_m2": -3.61, "asymmetry": 0.7, "isotope": "49Ti", "quadrupole_coupling_size_MHz": 21.5, "highest_NQR_line_MHz": 4.38}, "Ti2": {"Vzz_1e21_V_per_m2": 1.51, "asymmetry": 0.21, "isotope": "49Ti", "quadrupole_coupling_size_MHz": 9.04, "highest_NQR_line_MHz": 1.93}, "Ti3": {"Vzz_1e21_V_per_m2": -6.13, "asymmetry": 0.25, "isotope": "49Ti", "quadrupole_coupling_size_MHz": 36.6, "highest_NQR_line_MHz": 7.8}, "Ti4": {"Vzz_1e21_V_per_m2": -1.96, "asymmetry": 0.12, "isotope": "49Ti", "quadrupole_coupling_size_MHz": 11.7, "highest_NQR_line_MHz": 2.5}, "Ga": {"Vzz_1e21_V_per_m2": -1.64, "asymmetry": 0.87, "isotope": "69Ga", "quadrupole_coupling_size_MHz": 6.77, "highest_NQR_line_MHz": 3.79}, "Sb": {"Vzz_1e21_V_per_m2": 6.1, "asymmetry": 0.24, "Vzz_axis": "towards a neighbouring Ti", "isotope": "121Sb", "quadrupole_coupling_size_MHz": 80.1, "highest_NQR_line_MHz": 23.8}}}, "structure": {"cell": {"a": 15.521, "b": 3.881, "c": 6.992, "beta": 110.74}, "sites": [["Ti", "4i", 0.0786, 0, 0.4445], ["Ti", "4i", 0.1737, 0, 0.9227], ["Ti", "4i", 0.3593, 0, 0.7938], ["Ti", "4i", 0.4589, 0, 0.2405], ["Ga", "2a", 0, 0, 0], ["Sb", "4i", 0.2926, 0, 0.3372]], "relaxed_in": "r²SCAN", "starting_structure": "a calculated one from the Alexandria database"}, "ground_state": {"method": "r²SCAN", "program": "dft", "energy_above_hull_meV_per_atom": 77, "magnetic_order": "antiferromagnetic"}, "notes_on_the_results": {"notes": ["By Löwdin's projections, Sb's p orbital along the axis of Vzz holds 1.28 electrons, and the two across it 1.31 each on average. These counts move charge from anions to cations, so they compare only between sites with like neighbours, and to about 0.03 electron. In our tests an imbalance of under 0.2 electron followed the gradient poorly.", "At Ti1, Ti2, Ti3, Ti4 and Ga, a coarser mesh of k-points may change the gradient by up to a quarter, or by 0.04 × 10²¹ V/m² where it is small.", "Where the asymmetry is near 1, Vzz's sign and axis say little.", "The remaining notes are on the crystal's structure and ground state.", "In its magnetic order, a distortion strains the crystal by up to 0.3% and shifts atoms by up to 0.01 Å, which is averaged out in the structure that is given."]}, "run_times": {"this_property": ["r²SCAN single point with electric field gradients, 2 runs (22 atoms, spin-polarised): 2.5 min (245 k-points) and 5.7 min (504 k-points) on 16 vCPUs (AMD EPYC).", "r²SCAN single point (22 atoms, 240 k-points, spin-polarised): 2.9 min on 16 vCPUs (AMD EPYC).", "Together these used 3.0 vCPU-hours."]}}